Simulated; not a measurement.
{"material": "amorphous SiO₂/largely crystalline HfO₂ with an oxide layer of 50% Ce and 50% Po", "family": "dipole layers between amorphous silica and largely crystalline hafnia", "design": {"dopant": "Ce", "codopant": "Po", "share": 50}, "added_cations_1e14_per_cm2": {"Ce": 3.63, "Po": 3.63}, "method": "Learned potentials made this structure. NEP89 quenched the two films, and PET-MAD relaxed them, and then, with every mass set to 25 u, melted the middle of the stack at 5000 K, held it at 3200 K for 4.5 ps, cooled it to 1400 K in 9 ps and then to 100 K, and relaxed it. r²SCAN at 500 eV (PAW, Γ point, dipole correction) then relaxed it for up to 12 steps, towards 0.12 eV/Å. Atoms tagged 0 stayed where the potentials put them, and those tagged 2 moved as one body. The undoped stacks' and crystalline oxides' values were calculated beforehand in the DFT code, with the same PAW files. A threshold shift is the vacuum step of a blank, which is the same stack with a layer of HfO₂, less this stack's.", "check_against_measurements": "This method missed its check: for six elements, differences between mean shifts were 0.32 V off, where 0.25 was allowed and predicting no change gives 0.44. That supports a large change's direction, and not its size. The other quantities are unchecked. No measured shift was compared for Ce. No measured shift was compared for Po.", "limits": "There is no silicon channel, gate metal or fixed charge, and the layer was put at the interface by hand. The potentials have no explicit long-range electrostatics. PET-MAD's energies favour large dipoles more than r²SCAN's do, so it probably exaggerates differences between layers. The slab's free faces can set its gap. The melt's height is fixed by an assumed volume for each oxide, which the added thickness mostly repeats.", "note": "This is one small glass. Its step scatters from glass to glass by 0.6 to 1.2 V, depending on the layer, so only the mean of many is a prediction. A state's shares are as the DFT code divides it among the atoms, and another division would give other shares.", "zero_of_the_shifts": "The blank only adds HfO₂ to HfO₂, which should shift nothing, yet its vacuum step lies 0.26 ± 0.05 V from that of the stack with no layer, for an unknown cause. So the zero of these shifts is unsure by about that much, and those from the blank were mostly more negative than the measured ones.", "threshold_shift_of_all_cells_V": {"mean": -0.741, "standard_error": 0.06, "cells": 122, "mean_from_the_stack_with_no_layer": -0.474}, "r2SCAN": {"vacuum_step_hafnia_less_silica_eV": -0.799, "slab_gap_eV": 1.588, "highest_filled_state_shares": {"Si": 0.0, "O": 0.93, "Hf": 0.03, "Po": 0.0, "Ce": 0.04}, "lowest_empty_state_shares": {"Si": 0.0, "O": 0.04, "Hf": 0.0, "Po": 0.0, "Ce": 0.96}, "threshold_shift_V": -1.034, "largest_force_left_eV_per_angstrom": 0.061, "dopants": {"Ce": {"effective_coordination_number": 4.96, "oxygen_bond_angstrom": 2.225, "share_of_its_oxygens_on_Si": 0.2, "share_of_its_oxygens_on_Hf": 0.85}, "Po": {"effective_coordination_number": 3.75, "oxygen_bond_angstrom": 2.069, "share_of_its_oxygens_on_Si": 0.25, "share_of_its_oxygens_on_Hf": 0.75}}, "Si_O_Si_bridges": 42, "oxygens_on_one_Si": 12, "O_O_bonds": 0}, "structure_from_the_learned_potentials": {"cell_angstrom": [10.5, 10.5, 30.0], "elements": "Si O O O O Si O Si O O O O O O O O Si O O O O Si Si O Si Si Si Si O O O O O O O O O Si O O O Si Si O O O Si O Si Si Si Si O O Si O O O O O O O Si Si O O Si Si O Si O O Hf O O O Hf O O Hf O Hf Hf Hf O O O Hf Hf Hf O O O O O O O O O O O Hf O Hf Hf O O O Hf Hf O Hf O Hf O O O O O Hf Hf O O O O O Hf O O O O Hf Hf O Hf O O O O O O O Hf Hf O O O O Po O Ce Ce O Ce O O Po O O Po O O Ce O Po O O O", "tags": "111110011001101000000000011101110111111111001001100110110110101100000001212111111121211212121212122122221121111111212222212221112212211122221222111111111111111111111111", "positions_angstrom": [[2.668, 0.127, 11.259], [5.872, 3.651, 11.467], [5.001, 5.394, 13.255], [8.884, 9.123, 10.496], [4.147, 0.11, 10.588], [8.188, 0.898, 7.016], [1.486, 5.811, 5.367], [2.623, 2.266, 13.254], [8.852, 7.623, 12.656], [5.612, 6.841, 7.363], [10.018, 4.666, 8.626], [8.142, 3.153, 10.181], [0.552, 9.961, 20.404], [2.063, 1.444, 7.987], [8.924, 1.442, 12.063], [3.98, 1.221, 6.038], [5.26, 0.381, 6.609], [0.76, 6.857, 7.682], [5.217, 0.581, 8.209], [10.128, 4.132, 6.12], [8.543, 2.496, 7.342], [6.962, 6.324, 8.162], [1.515, 7.2, 6.276], [6.756, 0.891, 6.204], [4.861, 9.972, 9.318], [1.424, 6.463, 11.357], [9.432, 2.352, 10.812], [9.203, 0.466, 13.371], [9.312, 0.175, 6.041], [4.944, 10.048, 13.751], [7.88, 5.183, 11.881], [0.613, 7.84, 11.182], [3.102, 7.544, 6.49], [2.364, 1.631, 11.792], [2.422, 1.111, 14.368], [0.477, 5.917, 16.238], [6.304, 9.448, 9.912], [5.372, 3.814, 13.002], [1.644, 10.308, 10.072], [10.299, 1.588, 9.628], [6.659, 5.388, 9.503], [4.298, 6.788, 12.723], [1.259, 4.335, 6.08], [4.125, 8.691, 8.624], [1.537, 5.689, 9.96], [7.865, 5.227, 7.296], [2.407, 1.551, 6.356], [3.346, 3.418, 16.211], [9.78, 8.572, 11.752], [0.943, 5.465, 8.503], [9.067, 4.085, 7.375], [7.79, 9.158, 9.314], [2.921, 6.419, 16.669], [0.387, 9.993, 7.906], [6.604, 3.026, 15.746], [8.153, 5.745, 15.988], [1.448, 0.438, 5.66], [9.904, 1.005, 14.707], [2.561, 9.546, 12.402], [7.754, 7.709, 8.595], [10.383, 3.44, 11.543], [8.077, 10.421, 8.361], [7.149, 4.367, 10.702], [0.23, 4.148, 12.935], [0.643, 8.482, 5.723], [5.111, 9.277, 6.284], [0.287, 9.986, 6.283], [4.492, 8.036, 7.168], [2.027, 2.975, 5.623], [0.948, 0.635, 8.907], [1.867, 4.512, 7.583], [0.594, 5.683, 12.518], [8.43, 9.732, 23.095], [7.753, 10.446, 13.907], [4.549, 9.725, 24.581], [8.686, 2.781, 21.035], [4.409, 7.787, 20.403], [2.306, 4.591, 18.372], [3.678, 10.206, 16.154], [2.442, 4.333, 20.343], [0.833, 5.684, 20.181], [4.175, 4.891, 17.35], [0.595, 0.971, 24.192], [2.989, 9.558, 14.332], [7.315, 0.983, 22.812], [0.652, 3.022, 20.263], [6.534, 3.562, 14.151], [5.846, 0.978, 24.205], [7.371, 10.244, 19.107], [3.187, 6.216, 23.101], [3.242, 9.546, 20.87], [1.74, 9.718, 24.619], [5.717, 1.67, 15.857], [4.549, 6.22, 24.583], [3.332, 2.671, 21.047], [1.741, 6.216, 24.62], [9.117, 1.026, 18.831], [6.994, 6.232, 24.633], [1.744, 2.717, 24.619], [8.125, 8.253, 18.962], [4.599, 4.476, 22.618], [0.597, 7.969, 24.196], [4.595, 0.973, 22.62], [0.596, 4.468, 24.195], [9.648, 4.314, 16.288], [3.326, 6.078, 21.031], [4.552, 2.728, 24.574], [1.482, 8.326, 14.997], [9.589, 0.984, 16.718], [9.593, 8.191, 20.396], [0.282, 2.685, 16.763], [1.816, 9.54, 18.945], [0.811, 0.016, 17.286], [9.604, 4.531, 20.269], [9.842, 0.983, 22.608], [2.862, 0.801, 18.722], [9.846, 7.977, 22.612], [4.599, 7.968, 22.623], [9.799, 9.732, 24.566], [5.846, 4.478, 24.207], [8.432, 6.232, 23.101], [8.161, 2.791, 16.21], [7.317, 7.98, 22.815], [6.995, 2.729, 24.627], [6.992, 9.729, 24.624], [8.546, 9.867, 20.941], [10.075, 1.312, 20.536], [5.976, 6.304, 20.395], [2.068, 0.968, 22.804], [9.8, 6.226, 24.574], [8.819, 6.329, 20.938], [8.43, 2.732, 23.096], [3.185, 9.719, 23.102], [5.561, 10.261, 18.07], [1.198, 6.3, 18.187], [6.664, 7.847, 14.205], [9.844, 4.48, 22.611], [2.073, 7.967, 22.811], [7.317, 4.485, 22.817], [2.069, 4.468, 22.806], [0.29, 8.025, 18.74], [9.803, 2.728, 24.568], [5.848, 7.976, 24.21], [3.185, 2.72, 23.097], [5.935, 4.166, 16.664], [5.783, 9.269, 20.253], [9.792, 5.123, 18.233], [5.3, 7.607, 11.823], [6.032, 4.281, 20.585], [10.165, 9.831, 12.686], [4.553, 0.772, 20.221], [2.431, 1.661, 16.703], [2.931, 6.483, 11.913], [7.345, 6.355, 18.069], [4.115, 2.874, 13.278], [9.69, 4.351, 14.161], [1.996, 6.414, 14.869], [1.579, 3.476, 13.544], [3.807, 7.545, 14.096], [6.463, 9.219, 12.695], [4.488, 4.169, 19.241], [6.436, 1.433, 19.904], [7.822, 6.091, 13.793], [7.892, 10.355, 16.995], [5.882, 10.156, 16.093], [5.394, 6.568, 17.721], [7.625, 4.479, 19.271], [2.879, 7.793, 18.948]]}, "structure_after_r2SCAN": {"cell_angstrom": [10.5, 10.5, 30.0], "elements": "Si O O O O Si O Si O O O O O O O O Si O O O O Si Si O Si Si Si Si O O O O O O O O O Si O O O Si Si O O O Si O Si Si Si Si O O Si O O O O O O O Si Si O O Si Si O Si O O Hf O O O Hf O O Hf O Hf Hf Hf O O O Hf Hf Hf O O O O O O O O O O O Hf O Hf Hf O O O Hf Hf O Hf O Hf O O O O O Hf Hf O O O O O Hf O O O O Hf Hf O Hf O O O O O O O Hf Hf O O O O Po O Ce Ce O Ce O O Po O O Po O O Ce O Po O O O", "tags": "111110011001101000000000011101110111111111001001100110110110101100000001212111111121211212121212122122221121111111212222212221112212211122221222111111111111111111111111", "positions_angstrom": [[2.692, 0.191, 11.26], [5.973, 3.705, 11.472], [4.969, 5.441, 13.205], [8.876, 9.14, 10.495], [4.163, 0.124, 10.584], [8.188, 0.898, 7.016], [1.486, 5.811, 5.367], [2.746, 2.344, 13.232], [8.966, 7.7, 12.678], [5.612, 6.841, 7.363], [10.018, 4.666, 8.626], [8.219, 3.228, 10.169], [0.714, 10.131, 20.366], [2.063, 1.444, 7.987], [8.951, 1.52, 12.048], [3.98, 1.221, 6.038], [5.26, 0.381, 6.609], [0.76, 6.857, 7.682], [5.217, 0.581, 8.209], [10.128, 4.132, 6.12], [8.543, 2.496, 7.342], [6.962, 6.324, 8.162], [1.515, 7.2, 6.276], [6.756, 0.891, 6.204], [4.861, 9.972, 9.318], [1.492, 6.55, 11.306], [9.494, 2.418, 10.809], [9.277, 0.541, 13.341], [9.312, 0.175, 6.041], [5.052, 10.111, 13.711], [7.968, 5.27, 11.866], [0.654, 7.906, 11.113], [3.102, 7.544, 6.49], [2.449, 1.713, 11.773], [2.527, 1.208, 14.359], [0.661, 6.031, 16.205], [6.308, 9.454, 9.908], [5.463, 3.899, 12.995], [1.656, 10.345, 10.088], [10.323, 1.621, 9.621], [6.678, 5.414, 9.51], [4.378, 6.87, 12.648], [1.259, 4.335, 6.08], [4.125, 8.691, 8.624], [1.559, 5.704, 9.948], [7.865, 5.227, 7.296], [2.407, 1.551, 6.356], [3.522, 3.574, 16.199], [9.842, 8.642, 11.722], [0.943, 5.465, 8.503], [9.067, 4.085, 7.375], [7.788, 9.159, 9.308], [3.13, 6.567, 16.585], [0.387, 9.993, 7.906], [6.765, 3.191, 15.718], [8.321, 5.863, 15.984], [1.448, 0.438, 5.66], [9.998, 1.098, 14.659], [2.588, 9.635, 12.424], [7.754, 7.709, 8.595], [10.467, 3.483, 11.556], [8.077, 10.421, 8.361], [7.233, 4.434, 10.707], [0.36, 4.23, 12.916], [0.643, 8.482, 5.723], [5.111, 9.277, 6.284], [0.287, 9.986, 6.283], [4.492, 8.036, 7.168], [2.027, 2.975, 5.623], [0.948, 0.635, 8.907], [1.867, 4.512, 7.583], [0.716, 5.761, 12.493], [8.613, 9.899, 23.047], [7.839, 10.495, 13.864], [4.732, 9.892, 24.533], [8.868, 2.94, 20.988], [4.588, 7.939, 20.348], [2.49, 4.787, 18.332], [3.84, 10.321, 16.126], [2.608, 4.496, 20.299], [1.009, 5.852, 20.138], [4.358, 5.056, 17.326], [0.778, 1.137, 24.144], [3.116, 9.648, 14.33], [7.498, 1.15, 22.764], [0.833, 3.178, 20.212], [6.666, 3.754, 14.128], [6.029, 1.145, 24.157], [7.527, 10.423, 19.061], [3.37, 6.383, 23.053], [3.418, 9.692, 20.8], [1.923, 9.885, 24.571], [5.887, 1.832, 15.738], [4.732, 6.386, 24.534], [3.525, 2.848, 20.999], [1.924, 6.382, 24.571], [9.291, 1.191, 18.777], [7.177, 6.398, 24.585], [1.927, 2.883, 24.57], [8.296, 8.423, 18.91], [4.782, 4.642, 22.569], [0.78, 8.135, 24.148], [4.778, 1.14, 22.572], [0.779, 4.635, 24.147], [9.824, 4.447, 16.299], [3.506, 6.236, 20.976], [4.735, 2.894, 24.526], [1.614, 8.408, 14.989], [9.743, 1.1, 16.687], [9.754, 8.37, 20.352], [0.445, 2.808, 16.718], [1.985, 9.701, 18.924], [0.979, 0.155, 17.235], [9.77, 4.694, 20.243], [10.025, 1.149, 22.56], [2.996, 0.973, 18.693], [10.029, 8.143, 22.564], [4.782, 8.134, 22.575], [9.982, 9.898, 24.518], [6.029, 4.645, 24.159], [8.615, 6.398, 23.052], [8.317, 2.946, 16.18], [7.5, 8.146, 22.767], [7.178, 2.896, 24.579], [7.175, 9.896, 24.576], [8.716, 10.044, 20.891], [10.24, 1.479, 20.495], [6.15, 6.45, 20.368], [2.251, 1.135, 22.756], [9.983, 6.393, 24.526], [8.984, 6.499, 20.868], [8.613, 2.899, 23.048], [3.368, 9.886, 23.054], [5.724, 10.62, 18.016], [1.385, 6.486, 18.159], [6.763, 7.901, 14.218], [10.027, 4.647, 22.563], [2.256, 8.133, 22.763], [7.5, 4.652, 22.768], [2.252, 4.634, 22.758], [0.449, 8.187, 18.707], [9.986, 2.895, 24.52], [6.031, 8.142, 24.162], [3.368, 2.886, 23.049], [6.119, 4.333, 16.646], [5.961, 9.39, 20.126], [9.955, 5.274, 18.209], [5.452, 7.628, 11.777], [6.184, 4.43, 20.563], [10.236, 9.928, 12.613], [4.716, 0.963, 20.184], [2.586, 1.808, 16.676], [3.011, 6.641, 11.807], [7.53, 6.496, 18.101], [4.264, 2.887, 13.277], [9.847, 4.454, 14.161], [2.151, 6.515, 14.843], [1.737, 3.587, 13.502], [3.919, 7.644, 14.015], [6.556, 9.242, 12.704], [4.686, 4.29, 19.191], [6.636, 1.588, 19.947], [7.962, 6.163, 13.818], [8.054, 10.482, 16.942], [6.019, 10.347, 16.062], [5.576, 6.747, 17.735], [7.788, 4.608, 19.272], [3.034, 7.944, 18.877]]}, "run_times": ["melt and quench of 2 cells with the learned potential PET-MAD, 64 runs (168 atoms): 2,161 to 6,933 s each on 4 vCPUs (AMD EPYC, Intel Xeon).", "r²SCAN relaxation, 127 runs (168 atoms): 713 to 6,654 s each on 16 vCPUs (AMD EPYC, Intel Xeon).", "HSE06 single point, 4 runs (168 atoms): 959 to 1,657 s each on 16 vCPUs (AMD EPYC, Intel Xeon).", "r²SCAN relaxation, with no result as it passed its time limit: 21,604 s on 16 vCPUs (Intel Xeon)."]}